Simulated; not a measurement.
{"series": "Mo(110) | 3 atomic planes of N-terminated TiN(111) | another conductor", "what_changes": "that conductor, and with it the match of the lattices", "about": "These values are gathered from the members' own records, and the series may have further members that aren't given here. A pair of members is compared in the methods that have both. The methods disagree on it if two put it in opposite orders, each by more than any stated margin, and it's otherwise too close to tell if one is within that margin. Signs are counted likewise. A percentage is null where the mean size is within the margin. Agreement between methods doesn't show that they're right.", "quantities": [{"quantity": "the specific resistance at 300 K, in fΩ m²", "methods_and_checks": ["Landauer transmission at zero bias between perfect leads, by plane-wave DFT, with every method on one structure. The value is 1/G − (1/G₁ + 1/G₂)/2, where G₁ and G₂ are the ballistic conductances of the two leads alone. This method missed its lab check. On sharp joins of 27 pairs of elemental metals, the main method differed from the resistances measured in cold, mostly sputtered multilayers by a factor of 1.8 on average, with 16 too high, and several off by over threefold. A magnet counted by a quarter of the sum of its two spins' resistances. Without the 4 pairs that mix most in those samples the mean factor was 1.6. Where two pairs' measurements differ by over 75%, it ordered them rightly 83% of the time. Through a layer of h-BN it was many orders of magnitude under the one measurement, whose transferred sheet may not have been in clean contact. We found no usable measurement for a conducting liner, a residue or a compound's join."], "members": [{"member": "Cu(111)", "note": "10:9:12 cells of Mo:TiN:Cu, with their closest rows of metal atoms 0° and 29° apart and strains of up to 1.9%. Other forms, in r²SCAN: 7.53 (0.02 J/m² higher).", "r²SCAN": 7.37, "PBEsol": 6.18, "LAK": 8.16}, {"member": "C54 TiSi2(001)", "note": "7:18:20 cells of TiSi2:TiN:Mo, with their closest rows of metal or Si atoms 15° and 0° apart and strains of up to 3.1%. In r²SCAN, PBEsol and LAK: a crystal's potential in the slab strays from its bulk's by over 0.15 eV somewhere, so the slab may be too short. Other forms, in r²SCAN: 3.84 (0.01 J/m² higher).", "r²SCAN": 3.67, "PBEsol": 3.45, "LAK": 3.83}, {"member": "Mo(110)", "note": "10:9:10 cells of Mo:TiN:Mo, with their closest rows of metal atoms 0° apart and strains of up to 0.9%.", "r²SCAN": 2.34, "PBEsol": 2.24, "LAK": 2.44}, {"member": "Ru(0001)", "note": "14:12:15 cells of Mo:TiN:Ru, with their closest rows of metal atoms 0° and 19° apart and strains of up to 3.8%. Other forms, in r²SCAN: 3.09 (0.02 J/m² higher).", "r²SCAN": 3.22, "PBEsol": 2.85, "LAK": 3.51}, {"member": "W(110)", "note": "10:9:10 cells of Mo:TiN:W, with their closest rows of metal atoms 0° apart and strains of up to 1.1%.", "r²SCAN": 2.55, "PBEsol": 2.42, "LAK": 2.64, "PBEsol+SOC": 2.64}], "agreement": {"margin": 0.02, "all methods": {"on_each_member's_sign": {"agree": 5, "disagree": 0}, "on_each_pair's_order": {"agree": 10, "disagree": 0}}, "PBEsol against r²SCAN": {"on_each_member's_sign": {"agree": 5, "disagree": 0}, "on_each_pair's_order": {"agree": 10, "disagree": 0}, "mean_difference": -0.402, "mean_absolute_difference_as_percent_of_the_mean_size": 10.5, "mean_absolute_difference_in_changes_between_members_as_percent_of_their_mean_size": 21.6}, "LAK against r²SCAN": {"on_each_member's_sign": {"agree": 5, "disagree": 0}, "on_each_pair's_order": {"agree": 10, "disagree": 0}, "mean_difference": 0.286, "mean_absolute_difference_as_percent_of_the_mean_size": 7.5, "mean_absolute_difference_in_changes_between_members_as_percent_of_their_mean_size": 14.2}}}, {"quantity": "the work of adhesion (the least, where several interfaces were parted), in J/m²", "methods_and_checks": ["Plane-wave DFT, at 0 K, with the other methods as single points. Works of adhesion missed our lab check, on 12 similar pairs, nearly all with Cu. Clean cells at 0 K differed from the measurements, most of which were made hot, by 99% of their size on average (10 too high)."], "members": [{"member": "Cu(111)", "note": "10:9:12 cells of Mo:TiN:Cu, with their closest rows of metal atoms 0° and 29° apart and strains of up to 1.9%.", "r²SCAN": 2.14, "PBEsol": 2.38, "RPBE": 1.16}, {"member": "C54 TiSi2(001)", "note": "7:18:20 cells of TiSi2:TiN:Mo, with their closest rows of metal or Si atoms 15° and 0° apart and strains of up to 3.1%. Once it was parted at TiN | upper Mo, 4 of the film's 54 atoms moved by over 1 Å as that half relaxed, beyond any slide of the whole film. That work is counted to the partly rebuilt film, and would be larger for a whole one.", "r²SCAN": 2.7, "PBEsol": 3.27, "RPBE": 2.04}, {"member": "Mo(110)", "note": "10:9:10 cells of Mo:TiN:Mo, with their closest rows of metal atoms 0° apart and strains of up to 0.9%.", "r²SCAN": 4.57, "PBEsol": 5.46, "RPBE": 3.78}, {"member": "Ru(0001)", "note": "14:12:15 cells of Mo:TiN:Ru, with their closest rows of metal atoms 0° and 19° apart and strains of up to 3.8%.", "r²SCAN": 2.71, "PBEsol": 3.26, "RPBE": 1.89}, {"member": "W(110)", "note": "10:9:10 cells of Mo:TiN:W, with their closest rows of metal atoms 0° apart and strains of up to 1.1%.", "r²SCAN": 4.15, "PBEsol": 5.07, "RPBE": 3.39}], "agreement": {"margin": 0.05, "all methods": {"on_each_member's_sign": {"agree": 5, "disagree": 0}, "on_each_pair's_order": {"agree": 9, "disagree": 0, "too_close_to_tell": 1}}, "PBEsol against r²SCAN": {"on_each_member's_sign": {"agree": 5, "disagree": 0}, "on_each_pair's_order": {"agree": 9, "disagree": 0, "too_close_to_tell": 1}, "mean_difference": 0.634, "mean_absolute_difference_as_percent_of_the_mean_size": 19.5, "mean_absolute_difference_in_changes_between_members_as_percent_of_their_mean_size": 26.9}, "RPBE against r²SCAN": {"on_each_member's_sign": {"agree": 5, "disagree": 0}, "on_each_pair's_order": {"agree": 9, "disagree": 0, "too_close_to_tell": 1}, "mean_difference": -0.802, "mean_absolute_difference_as_percent_of_the_mean_size": 24.6, "mean_absolute_difference_in_changes_between_members_as_percent_of_their_mean_size": 11.1}}}]}